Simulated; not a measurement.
{"formula": "Mn2Ir5SiB2", "space_group": "P4/mbm", "property": "orbital make-up of the electronic states", "method": {"name": "r²SCAN, with Löwdin's projections of the states", "program": "our DFT code", "known_error": "In our tests on 61 crystals, our DFT code and VASP agreed within 0.05 eV on a centre and 1 point on a share nine times in ten, but another choice of orbitals often changes a share by 10 to 60% of itself, and typically moves a centre by 0.1 eV, or by 0.3 for an early metal's d and 0.7 for a metal's p."}, "notes": ["Our DFT code projects the states on free atoms' orbitals, made orthogonal by Löwdin's method, and our own script averages over energy, so counts and shares are approximate.", "A shell's centre is the mean energy of the middle 80% of its filled states, over all its element's atoms, and its marks are the means around their 10% and 90% points. Its count includes its share of the bonds, so a formally empty shell has one too.", "Energies are from the Fermi level, and states are counted down to −12 eV, or −17 for Si 3p and B 2p. A shell may have gaps between its marks, so its centre is a mean and needn't be a level. Weight in a distant band can pull a mark far out, and the centre too.", "Densities of states are of both spins, and are converged to about 5%, except beside narrow peaks and in dips. Those at the Fermi level are averaged over about 0.1 eV, so beside a steep edge they take in its tail.", "The rest of the states lies in shells that aren't named, such as most elements' outer s, or in no orbital, as between the atoms. Most metals' empty p shells aren't projected on, so their neighbours' counts and shares take in part of that weight.", "These states are calculated without spin–orbit coupling, which would split Ir 5d.", "The remaining notes are on the crystal's structure and ground state.", "r²SCAN can give a metal moments that are too large, or that the real one lacks, and can choose the wrong order."], "structure": {"cell": {"a": 9.32, "c": 2.874}, "sites": [["Mn", "4g", 0.176, 0.676, 0], ["Ir", "2c", 0, 0.5, 0.5], ["Ir", "8j", 0.0715, 0.2086, 0.5], ["Si", "2a", 0, 0, 0], ["B", "4g", 0.3736, 0.8736, 0]], "relaxed_in": "r²SCAN", "starting_structure": "a calculated one from the Alexandria database"}, "values": {"filled_shells": {"Mn 3d": {"electrons_per_atom": 5.5, "centre_eV": -3.23, "lower_mark_eV": -5.3, "upper_mark_eV": -1.3}, "Ir 5d": {"electrons_per_atom": 8.0, "centre_eV": -4.01, "lower_mark_eV": -7.2, "upper_mark_eV": -1.4}, "Si 3p": {"electrons_per_atom": 2.8, "centre_eV": -5.8, "lower_mark_eV": -9.3, "upper_mark_eV": -2.3}, "B 2p": {"electrons_per_atom": 2.6, "centre_eV": -5.95, "lower_mark_eV": -8.6, "upper_mark_eV": -2.3}}, "states_at_the_fermi_level_per_eV_per_atom": 0.15, "mean_states_per_eV_per_atom_in_ranges_from_the_fermi_level": {"−1.5 to 0 eV": 0.45, "−0.3 to 0 eV": 0.14, "0 to 0.3 eV": 0.16, "0 to 1.5 eV": 0.43}, "shares_at_the_fermi_level_percent": {"Ir 5d": 54, "Mn 3d": 16, "B 2p": 9, "Si 3p": 3, "the rest": 18}, "states_at_the_fermi_level_per_eV_per_atom_of_its_element": {"Mn 3d": 0.12, "Ir 5d": 0.17, "Si 3p": 0.047, "B 2p": 0.071}}, "ground_state": {"method": "r²SCAN", "program": "our DFT code", "energy_above_hull_meV_per_atom": 0, "magnetic_order": "antiferromagnetic"}, "notes_on_the_results": {"notes": ["Within 1.5 eV of the Fermi level the density of states, per eV and atom and averaged over about 0.1 eV, is highest (0.85) at the lower end of that range. Within 1.5 eV of the Fermi level it is lowest (0.13) at −0.20 eV."]}, "run_times": {"this_property": ["Our DFT code, r²SCAN single point with density of states (40 atoms, 96 k-points, 588-point k-mesh for the density of states, spin-polarised): 6.2 min on 16 vCPUs (Intel Xeon)."]}}